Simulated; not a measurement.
{"formula": "Ba3Pd4In4", "space_group": "I-43m", "property": "optical response and colour of a metal", "method": {"name": "r²SCAN", "program": "dft", "known_error": "In our tests on 21 metals, its reflectance near 633 nm missed the measured one by 4 percentage points in the median, but by 19 to 28 in copper, TiN and AuAl₂, and in an earlier test by 38 in VN."}, "notes": ["The spectrum is that of independent particles, without local fields or spin–orbit coupling. The free electrons' damping isn't calculated, but taken as 0.1 eV. The transitions between bands are smeared by 0.1 eV, and their lifetimes, which would smooth peaks and dips, are left out.", "A reflectance is a flat surface's at normal incidence, and the colour is that of its mirror reflection in daylight. They and ε are means over polarisations. The film is free-standing and has that mean ε, and the sunlight is AM1.5G. The sphere is far smaller than the wavelength, and a value for a range is a mean over photon energy. The dip is the lowest clear local minimum from 390 to 750 nm, and its place is only rough.", "The lowest plasmon is taken as the first energy at which ε₁ rises through zero with an ε₂ under 2, or under 5 if that zero is sharp. The strongest peak of energy loss can lie far higher. Over 8 eV ε₁ often grazes zero, so the plasmon can be many eV wide, and another zero could have counted. Its energy hasn't been tested against measurement."], "values": {"unscreened_plasma_energy_of_free_electrons_eV": 2.78, "lowest_plasmon_eV": 9.3, "interband_onset_eV": null, "reflectance_percent": {"450 nm": 46, "550 nm": 49, "633 nm": 46, "650 nm": 49}, "permittivity_at_633_nm": {"ε1": -2.1, "ε2": 9.1}, "dip_in_reflectance": {"wavelength_nm": 600, "reflectance_percent": 42}, "interband_ε2": {"0.5 eV": 79, "0.75 eV": 53, "1 eV": 38, "1.25 eV": 19, "1.5 eV": 15, "2 eV": 9.1, "3 eV": 7.5, "5 eV": 3.7}, "plasmonic_quality_−ε1/ε2_at_633_nm": 0.23, "colour_CIELAB": {"L*": 74, "a*": -4, "b*": 0, "C*": 4}, "sunlight_absorbed_by_an_opaque_piece_percent": 41, "daylight_through_a_10_nm_film_percent": 37, "absorption_of_a_small_sphere_in_water_um2_per_um3": {"400 to 700 nm": 27, "700 to 1350 nm": 7.3}, "mean_interband_ε2_from_800_to_2500_nm": 37}, "structure": {"cell": {"a": 8.403}, "sites": [["Ba", "6b", 0, 0.5, 0.5], ["Pd", "8c", 0.1228, 0.1228, 0.1228], ["In", "8c", 0.3055, 0.3055, 0.3055]], "relaxed_in": "r²SCAN", "starting_structure": "a calculated one from the Alexandria database"}, "ground_state": {"method": "r²SCAN", "program": "dft", "energy_above_hull_meV_per_atom": 53, "magnetic_order": "none"}, "notes_on_the_results": {"notes": ["The mean ε₁ first rises through zero at 2.06 eV, but with an ε₂ of 9.9 that is too damped to count as a plasmon. The lowest zero that is sharp, or has little loss, is the plasmon at 9.30 eV.", "Up to 8 eV, the mean ε₂ of the transitions between bands has local peaks of 13 at 2.2 eV and 4.4 at 6.4 eV. It is already over 1 at 0.3 eV, the lowest energy that is looked at, so no onset is given. A clear window, in which it stays under 1 just above the plasmon, is looked for only where the plasmon lies under 5 eV.", "Between 0.5 and 5 eV, a small sphere of it in water absorbs with its most prominent peak at 4.84 eV, where its cross-section for each volume is 110 μm² per μm³ and ε is −1.8 + 4.0i. The sphere's plasmon needs ε₁ near −3.5 and a small ε₂.", "The remaining notes are on the crystal's structure and ground state.", "Another structure of this formula, one from Alexandria in space group Immm, lies 46 meV per atom below the crystal."]}, "run_times": {"this_property": ["r²SCAN single point with independent-particle optics (11 atoms, 6×6×6 k-mesh, 195 bands, k·p interpolation between the k-points): 1.9 min on 4 vCPUs (Intel Xeon)."]}}